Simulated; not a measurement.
{"formula": "Pb(HF2)2", "space_group": "Fddd", "property": "orbital make-up of the electronic states", "method": {"name": "r²SCAN, with Löwdin's projections of the states", "program": "our DFT code", "known_error": "In our tests on 61 crystals, our DFT code and VASP agreed within 0.05 eV on a centre and 1 point on a share nine times in ten, but another choice of orbitals often changes a share by 10 to 60% of itself, and typically moves a centre by 0.1 eV, or by 0.3 for an early metal's d and 0.7 for a metal's p."}, "notes": ["Our DFT code projects the states on free atoms' orbitals, made orthogonal by Löwdin's method, and our own script averages over energy, so counts and shares are approximate.", "A shell's centre is the mean energy of the middle 80% of its filled states, over all its element's atoms, and its marks are the means around their 10% and 90% points. Its count includes its share of the bonds, so a formally empty shell has one too.", "What a shell has below the lowest energy that is counted, as in the 2s bands of N, O and F, is left out, so its count can be short.", "Energies are from the valence-band top, and states are counted down to −12 eV, or −17 for Pb 6s. A shell may have gaps between its marks, so its centre is a mean and needn't be a level. Weight in a distant band can pull a mark far out, and the centre too.", "The shares of the highest filled and the lowest empty state are means over any states that are degenerate with them. Those within 0.3 eV can differ, since a flatter band nearby can outweigh that state.", "The rest of the states lies in shells that aren't named, such as most elements' outer s, or in no orbital, as between the atoms.", "These states are calculated without spin–orbit coupling, which would split Pb 6p.", "The remaining notes are on the crystal's structure and ground state.", "Without spin–orbit coupling, the gap in r²SCAN of a halide of Tl or Pb is typically about 10% too narrow.", "With spin–orbit coupling a gap in r²SCAN is usually too narrow, so it needn't be nearer the real one than the gap without."], "structure": {"origin_choice": 2, "cell": {"a": 5.745, "b": 10.953, "c": 11.526}, "sites": [["Pb", "8a", 0.125, 0.125, 0.125], ["H", "16g", 0.125, 0.125, 0.5017], ["F", "32h", 0.0269, 0.3084, 0.9965]], "relaxed_in": "r²SCAN", "starting_structure": "a calculated one, made by putting other elements into a structure from the Materials Project or the Crystallography Open Database and relaxing it with the learned potential PET-OMat"}, "values": {"filled_shells": {"Pb 6s": {"electrons_per_atom": 1.9, "centre_eV": -4.03, "lower_mark_eV": -7.2, "upper_mark_eV": -0.3}, "Pb 6p": {"electrons_per_atom": 0.6, "centre_eV": -3.5, "lower_mark_eV": -6.2, "upper_mark_eV": -2.6}, "H 1s": {"electrons_per_atom": 0.3, "centre_eV": -6.61, "lower_mark_eV": -7.3, "upper_mark_eV": -5.3}, "F 2p": {"electrons_per_atom": 5.6, "centre_eV": -2.92, "lower_mark_eV": -6.3, "upper_mark_eV": -1.8}}, "shares_within_0.3_eV_of_the_valence_band_top_percent": {"F 2p": 60, "Pb 6s": 39, "the rest": 1}, "shares_within_0.3_eV_of_the_conduction_band_bottom_percent": {"Pb 6p": 79, "F 2p": 6, "H 1s": 4, "the rest": 10}, "shares_of_the_highest_filled_state_percent": {"F 2p": 59, "Pb 6s": 40, "the rest": 1}, "shares_of_the_lowest_empty_state_percent": {"Pb 6p": 80, "F 2p": 5, "H 1s": 4, "the rest": 11}}, "ground_state": {"method": "r²SCAN", "program": "our DFT code", "energy_above_hull_meV_per_atom": 0, "magnetic_order": "none"}, "run_times": {"this_property": ["Our DFT code, r²SCAN single point with density of states (14 atoms, 6×6×6 k-mesh, 12×12×12 k-mesh for the density of states): 37 s on 16 vCPUs (Intel Xeon)."]}}